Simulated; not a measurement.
{"formula": "Lu2Ru2O7", "space_group": "Fd-3m", "property": "magnetic ordering temperature, exchange couplings and magnons", "method": {"name": "r²SCAN linear response, with a classical Monte Carlo", "program": "The DFT code and UppASD 6.0.2", "known_error": "On insulators it came within a fifth of the measured ordering temperature for 10 of 16 in our first test, but within a quarter for only 3 of 11 in a second, where it gave 0.5 to 5 times the measured one."}, "notes": ["These values belong to the calculated collinear order, which may well not be the real one, and another order would have others.", "The spins are turned slightly, with all the electrons free to relax, and the energy is mapped on E = −Σ J e·e over pairs of unit vectors, so a positive J favours parallel spins.", "The response is on a k-mesh of 64 points, with 452 empty bands and a smearing of 0.05 eV.", "The model leaves out anisotropy, which can hold a collinear order against a small gain.", "The Curie–Weiss temperature is much rougher than an ordering temperature, and can have the wrong sign where couplings compete.", "A coupling's neighbours are the number of such pairs that an atom of its first site has, on average.", "With the same couplings, quantum spins S would have mean-field and Curie–Weiss temperatures (S + 1)/S times as large as these classical ones.", "The remaining notes are on the crystal's structure and ground state.", "r²SCAN can choose the wrong magnetic order, or give one to a crystal that really has none."], "caution": "Some of these results are doubtful; see the notes after them.", "values": {"neel_temperature_K": null, "mean_field_temperature_K": null, "curie_weiss_temperature_K": -402, "model_keeps_the_order": false, "magnon_bandwidth_meV": null, "mean_spins_with_what_they_induce_μB": {"Ru": 1.87}, "chief_couplings": [{"pair": "Ru–Ru", "distance_Å": 3.55, "neighbours": 2, "spins": "opposed", "J_meV": -22.2}, {"pair": "Ru–Ru", "distance_Å": 3.55, "neighbours": 4, "spins": "half opposed", "J_meV": -13.5}, {"pair": "Ru–Ru", "distance_Å": 6.15, "neighbours": 12, "spins": "33% opposed", "J_meV": {"from": -1.0, "to": -0.7}}, {"pair": "Ru–Ru", "distance_Å": 7.11, "neighbours": 4, "spins": "opposed", "J_meV": 1.1}, {"pair": "Ru–Ru", "distance_Å": 7.11, "neighbours": 2, "spins": "parallel", "J_meV": 0.8}, {"pair": "Ru–Ru", "distance_Å": 7.11, "neighbours": 6, "spins": "67% opposed", "J_meV": -0.3}]}, "structure": {"origin_choice": 2, "cell": {"a": 10.051}, "sites": [["Lu", "16c", 0, 0, 0], ["Ru", "16d", 0.5, 0.5, 0.5], ["O", "8a", 0.125, 0.125, 0.125], ["O", "48f", 0.4111, 0.125, 0.125]], "relaxed_in": "r²SCAN", "starting_structure": "a calculated one from the Materials Project"}, "ground_state": {"method": "r²SCAN", "program": "dft", "energy_above_hull_meV_per_atom": 0, "magnetic_order": "antiferromagnetic", "kind_of_order_is_decided_in_this_method": false}, "notes_on_the_results": {"notes": ["In this calculation it is an insulator.", "All of one atom's couplings add up to: Ru +49.4 meV. In such a sum each counts as positive where it favours this order. The model fades them out between 7 and 14 Å, and each sum is of the faded ones, though the chief couplings are given whole. Pairs that the crystal's symmetry relates have different couplings in this order, which no Heisenberg model would give. The couplings are therefore averaged for all but the magnons, and then add up to: Ru +28.5 meV. In the model, parallel spins lie 66 meV per spin above this order, with the structure held.", "Cooled in UppASD, the model ends in another collinear order, 5.9 meV per spin below this order. That gain is 29.3% of the cooled state's energy. In that state the Ru–Ru pairs at 3.55 Å that are opposed in this order have a mean cosine of 0.00, and the Ru–Ru pairs at 3.55 Å that are parallel in this order have a mean cosine of −1.00.", "In a classical Monte Carlo (UppASD) the cooled state orders at 46 K, against 156 K in mean field. Since that state isn't the collinear order that was calculated, neither of its temperatures is given as a value. Couplings from small turns may not hold so far from the calculated order, so they suggest only that turning some spins would lower it.", "The remaining notes are on the crystal's structure and ground state.", "The magnetic order is undecided, since the states that were compared may fill their orbitals differently.", "In its magnetic order, a distortion shifts atoms by up to 0.02 Å, which is averaged out in the structure that is given.", "Without a U, the gap in r²SCAN of a compound with moments on an open d shell can be several times too narrow.", "The ground state leaves out spin–orbit coupling, which is strong on Ru, and can change or remove the moments, and with them the order and any gap."]}, "run_times": {"this_property": ["r²SCAN single point (44 atoms, 36 k-points, spin-polarised, light settings): 33 s on 16 vCPUs (AMD EPYC).", "r²SCAN single point with exchange couplings (44 atoms, 64 k-points, spin-polarised): 25 min on 32 vCPUs (AMD EPYC).", "UppASD, classical Heisenberg Monte Carlo temperature scan with the model's ground state and spin waves (8 spins and 744 couplings per cell, supercells of some thousands of spins): 28 s on 16 vCPUs (Intel Xeon).", "Together these used 13 vCPU-hours."]}}